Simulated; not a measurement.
{"formula": "Sc3PtAg2", "space_group": "P4/mmm", "property": "optical response and colour of a metal", "method": {"name": "r²SCAN", "program": "dft", "known_error": "In our tests on 21 metals, its reflectance near 633 nm missed the measured one by 4 percentage points in the median, but by 19 to 28 in copper, TiN and AuAl₂, and in an earlier test by 38 in VN."}, "notes": ["The spectrum is that of independent particles, without local fields or spin–orbit coupling. The free electrons' damping isn't calculated, but taken as 0.1 eV. The transitions between bands are smeared by 0.1 eV, and their lifetimes, which would smooth peaks and dips, are left out.", "A reflectance is a flat surface's at normal incidence, and the colour is that of its mirror reflection in daylight. They and ε are means over polarisations. The film is free-standing and has that mean ε, and the sunlight is AM1.5G. The sphere is far smaller than the wavelength, and a value for a range is a mean over photon energy.", "r²SCAN puts the filled d bands of Ag too high, so any transitions from them begin too low, in a true metal by some tenths of an eV.", "The lowest plasmon is taken as the first energy at which ε₁ rises through zero with an ε₂ under 2, or under 5 if that zero is sharp. The strongest peak of energy loss can lie far higher. Over 8 eV ε₁ often grazes zero, so the plasmon can be many eV wide, and another zero could have counted. Its energy hasn't been tested against measurement."], "values": {"unscreened_plasma_energy_of_free_electrons_eV": 5.26, "least_unscreened_plasma_energy_over_polarisations_eV": 4.56, "polarisation_of_plasmon_and_onset": "across c", "lowest_plasmon_eV": 11.42, "interband_onset_eV": null, "reflectance_percent": {"450 nm": 29, "550 nm": 37, "633 nm": 52, "650 nm": 53}, "permittivity_at_633_nm": {"ε1": -3.8, "ε2": 6.6}, "interband_ε2": {"0.5 eV": 50, "0.75 eV": 18, "1 eV": 12, "1.25 eV": 7.5, "1.5 eV": 6.4, "2 eV": 6.1, "3 eV": 6.4, "5 eV": 8.8}, "plasmonic_quality_−ε1/ε2_at_633_nm": 0.58, "colour_CIELAB": {"L*": 69, "a*": 9, "b*": 14, "C*": 17}, "sunlight_absorbed_by_an_opaque_piece_percent": 39, "daylight_through_a_10_nm_film_percent": 56, "width_of_hyperbolic_range_eV": 0.0, "absorption_of_a_small_sphere_in_water_um2_per_um3": {"400 to 700 nm": 29, "700 to 1350 nm": 8.6}, "mean_interband_ε2_from_800_to_2500_nm": 15}, "structure": {"cell": {"a": 3.355, "c": 10.201}, "sites": [["Sc", "1a", 0, 0, 0], ["Sc", "2g", 0, 0, 0.3457], ["Pt", "1d", 0.5, 0.5, 0.5], ["Ag", "2h", 0.5, 0.5, 0.1709]], "relaxed_in": "r²SCAN", "starting_structure": "a calculated one from the Alexandria database"}, "ground_state": {"method": "r²SCAN", "program": "dft", "energy_above_hull_meV_per_atom": 44, "magnetic_order": "none"}, "notes_on_the_results": {"notes": ["The free electrons' plasma energy is 5.26 eV (5.6 across c and 4.6 along c). The plasmon is given for light polarised across c, where the crystal conducts best. That polarisation's ε₁ first rises through zero at 2.38 eV, but with an ε₂ of 5.4 that is too damped to count as a plasmon. The lowest zero that is sharp, or has little loss, is the plasmon at 11.42 eV.", "Up to 8 eV, the mean ε₂ of the transitions between bands has a local peak of 10 at 6.3 eV. For light polarised across c, the ε₂ of the transitions between bands is already over 1 at 0.3 eV, the lowest energy that is looked at, so no onset is given. A clear window, in which it stays under 1 just above the plasmon, is looked for only where the plasmon lies under 5 eV.", "Between 0.5 and 5 eV, a small sphere of it in water absorbs with its most prominent peak at 2.15 eV, where its cross-section for each volume is 36 μm² per μm³ and ε is −1.9 + 5.8i. The sphere's plasmon needs ε₁ near −3.5 and a small ε₂.", "From 5.49 eV to 5.81 eV, ε₁ is negative for one polarisation and positive for another, and that is the widest of several such stretches. But to count as hyperbolic it has to be larger in size than ε₂ in both, and no such range is 0.05 eV wide. Within that stretch it comes nearest at 5.64 eV, where ε is 1.1 + 9.6i across c and −0.48 + 8.7i along c."]}, "run_times": {"this_property": ["r²SCAN single point with independent-particle optics (6 atoms, 486 k-points, 102 bands, k·p interpolation between the k-points): 72 s on 4 vCPUs (Intel Xeon)."]}}